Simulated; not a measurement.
{"fragment": "CH3NH2", "formula": "CH5N", "face": "IrSi(011)", "about": "Part of a network of reactions for the thermal atomic layer deposition of IrSi on itself. The slab was cut from the crystal at rev-vdW-DF2's lattice (a = 5.556, b = 3.295, c = 6.265 Å), and is 7.4 Å thick, with its lowest 50% of atoms held and Si outermost. In rev-vdW-DF2 it had the lowest surface energy, by only 1 to 3%, of 38 endings of 9 low-index faces that aren't polar, each in its smallest cell, at chemical potentials midway between those of the film's equilibria with its two neighbouring solids. In rev-vdW-DF2's tests of this slab with Cl, CO and an adatom, a finer k-mesh than the energies' moved an energy of adsorption by up to 0.03 eV (1.6%), and more held layers by 0.07 eV (4.1%), where the percentages are of those energies' mean size.", "method": "Plane-wave PAW DFT. rev-vdW-DF2 made the structures and vibrations, from starts that learned potentials proposed, and r²SCAN+rVV10, optB88-vdW and RPBE are single points on those structures. optB88-vdW is close kin to rev-vdW-DF2, so their agreement shows little, and RPBE has no dispersion, so it binds large fragments too weakly. A star marks what is adsorbed. Each fragment is alone in its cell on a clean face, where a film that grows is crowded and rough. Energies are electronic, with no zero-point energy unless they say so. The slab is Ir48Si48, with its lowest 48 atoms held, in a cell of 1.57 nm² by 25 Å, with a dipole correction. Its k-mesh is 2×2 shifted for structures and 2×2 shifted for energies, which are extrapolated from a Gaussian smearing of 0.2 eV. Each energy had a search for lower electronic states. rev-vdW-DF2's also tested for a magnet, and the other methods have spin only where it found one. Free molecules and solids were relaxed in rev-vdW-DF2 too, in cells and meshes of their own, and each method has one cutoff for them and the slab. Atoms count as bonded within 1.22 times the sum of their covalent radii plus 0.1 Å, and hollows of different stacking aren't told apart. Wavenumbers are with the slab held still, so by the reduced mass the stretch of a bond to one of its atoms is too low, by up to about half where that atom is much the lighter.", "search": "The learned potential PET-MAD relaxed 40 starts, which were made by docking it at random sites. It then tried 16 changes to the lowest. Another learned potential relaxed 96 more starts. DFT relaxed 5 of the proposed structures.", "known_errors": ["Against 9 binding energies of H, O and small molecules on Ru, Rh and Ir, derived from measurements, the mean absolute error was 0.33 eV (29% of the mean size) in rev-vdW-DF2, 0.49 (43%) in r²SCAN+rVV10, 0.33 (29%) in optB88-vdW and 0.29 (25%) in RPBE. In rev-vdW-DF2, all of them were too strong. RPBE's error is mostly that of NH₃ and two alkanes, which it binds too weakly or not at all. In rev-vdW-DF2, 7 differences between them of over 0.2 eV (0.61 on average) were 25% off, and 100% had the right sign. So rev-vdW-DF2 missed our pass mark (0.2 eV and 25%, with differences under 50% off and 85% right in sign). Trends between faces are barely tested. No measured case had a halogen, a precursor or a large ligand, or was on Mo or a compound.", "A random 75 early fragments were searched again, about three times as hard and from another seed. In rev-vdW-DF2 that found a state over 0.1 eV lower (3% of a mean formation energy) in 6 of them, by at most 0.8 eV. The larger ones among them had had about 50 to 65 starts on PET-MAD, where later ones have 112."], "adsorption_energy_eV": {"reaction": "CH3NH2(g) → CH3NH2*", "rev-vdW-DF2": -1.57, "r²SCAN+rVV10": -1.82, "optB88-vdW": -1.53, "RPBE": -0.93, "range": "0.89 eV, 61% of their mean size (0.29 eV without RPBE)", "signs": "agree"}, "formation_energy_eV": {"reaction": "CH4(g) + NH3(g) → CH3NH2* + H2(g)", "rev-vdW-DF2": -0.53, "r²SCAN+rVV10": -0.67, "optB88-vdW": -0.5, "RPBE": 0.23, "range": "0.90 eV, 187% of their mean size (0.17 eV without RPBE)", "signs": "differ, but only by RPBE's"}, "desorption": {"about": "Whole, by detailed balance with an ideal gas, assuming that every collision sticks with no barrier, on 15 sites a nm². It may react sooner. The adsorbate's atoms vibrate harmonically on a rigid slab, with imaginary modes and those under 50 cm⁻¹ raised to that, which understates the entropy of what is loosely bound.", "°C": [200, 300, 400], "rev-vdW-DF2_zero_point_change_on_adsorbing_eV": 0.1, "free_energy_of_adsorption_at_10_Pa_eV": {"rev-vdW-DF2": [-0.29, -0.04, 0.2], "r²SCAN+rVV10": [-0.54, -0.3, -0.05], "optB88-vdW": [-0.25, -0.01, 0.24], "RPBE": [0.35, 0.6, 0.84]}, "log10_rate_constant_per_s": {"rev-vdW-DF2": [1.1, 3.7, 5.6], "r²SCAN+rVV10": [-1.6, 1.5, 3.7], "optB88-vdW": [1.5, 4.1, 5.9], "RPBE": [7.9, 9.4, 10.4], "range": [9.5, 7.9, 6.7], "range_without_RPBE": [3.1, 2.6, 2.2]}}, "in_rev-vdW-DF2": {"bonded": "N to 1 Si", "bonds_to_the_slab_Å": {"N5–Si(s)": [1.95]}, "own_bonds_Å": {"C1–H2": 1.1, "C1–H3": 1.1, "C1–H4": 1.1, "C1–N5": 1.49, "N5–H6": 1.03, "N5–H7": 1.03}, "bader_charge_e": 0.0, "bader_charges_e": {"C1": 0.27, "H2": 0.06, "H3": 0.06, "H4": 0.02, "N5": -1.2, "H6": 0.39, "H7": 0.39}, "work_function_eV": {"clean": 4.95, "with_it": 4.1}, "largest_move_of_a_slab_atom_Å": 0.08, "wavenumbers_cm-1": "52 74 112 220 222 394 681 960 987 1023 1218 1279 1399 1439 1445 1562 2954 3038 3048 3292 3363", "poses_and_their_eV_above_it_on_the_structures_mesh": [["N to 1 Si", 0.0], ["N to 1 Si", 0.02]], "structure_Å": "C1 0.00 0.00 2.54; H2 -0.09 -1.03 2.18; H3 0.93 0.43 2.14; H4 0.00 0.03 3.64; N5 -1.15 0.78 2.00; H6 -1.09 1.77 2.30; H7 -2.04 0.41 2.34; Si(s) -1.30 0.82 0.05"}, "run_times": ["a search for a fragment's poses with the learned potential PET-MAD (103 atoms): 153 s on 16 vCPUs (AMD EPYC).", "relaxations with a learned potential, and not DFT (103 atoms): 18 s on one shared H100.", "rev-vdW-DF2 relaxation of a slab, 6 runs (96 to 103 atoms): 55 to 410 s each on 16 vCPUs (AMD EPYC, Intel Xeon).", "rev-vdW-DF2 single point on a slab, with a search for lower electronic states, 3 runs (96 to 103 atoms): 29 to 513 s each on 16 vCPUs (AMD EPYC, Intel Xeon).", "r²SCAN+rVV10 single point on a slab, with a search for lower electronic states, 2 runs (96 to 103 atoms): 116 to 358 s each on 16 vCPUs (AMD EPYC, Intel Xeon).", "optB88-vdW single point on a slab, with a search for lower electronic states, 2 runs (96 to 103 atoms): 31 to 70 s each on 16 vCPUs (AMD EPYC, Intel Xeon).", "RPBE single point on a slab, with a search for lower electronic states, 2 runs (96 to 103 atoms): 21 to 49 s each on 16 vCPUs (AMD EPYC).", "rev-vdW-DF2 force constants of an adsorbate by finite differences in the DFT code, 2 runs (103 atoms): 512 to 526 s each on 16 vCPUs (AMD EPYC, Intel Xeon)."]}